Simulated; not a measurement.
{"formula": "MnSb2O6Se", "space_group": "C2/c", "property": "band gap", "method": {"name": "HSE06, without phonons or spin–orbit coupling, but for the values that name the coupling", "program": "dft", "known_error": "In our tests on eight chalcogenides of divalent manganese, HSE06 missed the measured gap by 0.3 eV on average, and was about 1 eV too narrow in the one oxide."}, "notes": ["Whether the gap is direct is judged in the zone of the magnetic cell, which is twice as large as the crystal's primitive cell and folds its bands.", "Excitations within a partly filled d shell can absorb light far below this gap.", "That is with the moments along c, and is only an estimate, since a magnet's band edges may be other states in the two methods.", "The remaining notes are on the crystal's structure and ground state.", "r²SCAN+U can choose the wrong magnetic order, or give one to a crystal that really has none."], "structure": {"cell": {"a": 9.287, "b": 5.969, "c": 11.219, "beta": 103.62}, "sites": [["Mn", "4c", 0.25, 0.25, 0], ["Sb", "8f", 0.1182, 0.2223, 0.5728], ["O", "8f", 0.0607, 0.1494, 0.0775], ["O", "8f", 0.1423, 0.021, 0.8093], ["O", "8f", 0.194, 0.428, 0.4457], ["Se", "4e", 0, 0.1517, 0.25]], "relaxed_in": "r²SCAN+U (U = 1.7 eV on Mn)", "starting_structure": "a calculated one from the Open Quantum Materials Database"}, "values": {"band_gap_eV": 3.21, "gap_type": "indirect", "least_direct_gap_eV": 3.24, "band_gap_with_spin_orbit_eV": 3.19, "sizes_of_the_largest_moments_within_atomic_spheres_μB": {"Mn": 4.12}}, "ground_state": {"method": "r²SCAN+U", "program": "dft", "energy_above_hull_meV_per_atom": 284, "band_gap_eV": 2.38, "band_gap_with_spin_orbit_eV": 2.37, "magnetic_order": "antiferromagnetic"}, "notes_on_the_results": {"notes": ["The gap with spin–orbit coupling is HSE06's, less the 0.02 eV that the coupling takes from the gap in r²SCAN+U on this structure."]}, "run_times": {"this_property": ["HSE06 single point with band energies (40 atoms, 12 k-points, bands at 6 k-points, spin-polarised): 63 s on 32 vCPUs (AMD EPYC)."]}}